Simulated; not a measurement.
{"formula": "Hf2ZrSb", "space_group": "Cmcm", "property": "Mössbauer parameters", "of": {"nucleus": "121Sb"}, "method": {"name": "r²SCAN", "program": "dft", "known_error": "In our tests its isomer shifts missed 16 measured ones by 0.5 mm/s on average, and its quadrupole couplings missed 83 measured ones of various elements, three of them Sb's, by 10% in the median."}, "notes": ["The parameters are for atoms at rest. Velocities are for the γ ray of 37.13 keV. The coupling is eQVzz, for the ground level's tabulated quadrupole moment Q of −543 mb (Stone, IAEA, INDC(NDS)-0833, 2021).", "The isomer shift is against InSb, from the density at the nucleus by a straight line that is fitted to the measured shifts of 16 sites. In our tests that line put InSb itself at +0.47 mm/s, and not at zero. How well it ranks similar crystals hasn't been tested.", "Spin–orbit coupling is left out, which can move the gradients at and beside Hf and Sb. In our tests it moved some heavy elements' by next to nothing, and Bi's in Bi₂Se₃ by over half."], "values": {"sites": {"Sb": {"isomer_shift_mm_per_s": 2.4, "quadrupole_coupling_mm_per_s": 1.96, "Vzz_1e21_V_per_m2": -4.47, "asymmetry": 0.23, "Vzz_axis": "along a"}}}, "structure": {"cell": {"a": 3.664, "b": 10.839, "c": 9.07}, "sites": [["Hf", "8f", 0, 0.1328, 0.0325], ["Zr", "4c", 0, 0.4446, 0.25], ["Sb", "4c", 0, 0.7286, 0.25]], "relaxed_in": "r²SCAN", "starting_structure": "a calculated one from the Alexandria database"}, "ground_state": {"method": "r²SCAN", "program": "dft", "energy_above_hull_meV_per_atom": 37, "magnetic_order": "none"}, "notes_on_the_results": {"notes": ["By Löwdin's projections, Sb's valence shell holds 1.42 s and 3.72 p electrons, of which the p orbital along the axis of Vzz holds 1.24 electrons, and the two across it 1.24 each on average. These counts move charge from anions to cations, so they compare only between sites with like neighbours, and to about 0.03 electron. In our tests an imbalance of under 0.2 electron followed the gradient poorly. In a few test crystals an s electron was worth about −19 mm/s of shift, and a p electron +1.", "The remaining notes are on the crystal's structure and ground state.", "Another structure of this formula, one from Alexandria in space group P2_1/m, lies 30 meV per atom below the crystal."]}, "run_times": {"this_property": ["r²SCAN single point with electric field gradients, 2 runs (8 atoms): 30 s (1,080 k-points) and 31 s (2,304 k-points) on 16 vCPUs.", "r²SCAN single point (8 atoms, 600 k-points): 34 s on 4 vCPUs (AMD EPYC).", "Together these used 19 vCPU-minutes."]}}